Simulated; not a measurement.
{"formula": "Cm3SiS6Cl", "space_group": "P2_1", "property": "electric field gradients and quadrupole couplings", "method": {"name": "r²SCAN", "program": "dft", "known_error": "In our tests on 74 crystals, none a known magnet or with a U, 83 quadrupole couplings lay typically 10% from the measured ones, but small ones can be far off, and in four salts with nearly degenerate d orbitals Fe's Mössbauer splittings were mostly 1.6 to 3 times too large."}, "notes": ["The gradients are for atoms at rest. Vzz is the tensor's principal value of largest size. A coupling is the size of eQVzz/h, for the isotope's tabulated quadrupole moment Q (Stone, IAEA, INDC(NDS)-0833, 2021). A site's number counts its element's sites in the structure's order.", "Spin–orbit coupling is left out, which can move the gradients at and beside Cm. In our tests it moved some heavy elements' by next to nothing, and Bi's in Bi₂Se₃ by over half.", "The gradients are those of the magnetic state, whose order, uneven filling of the orbitals or slight distortion can give a site a gradient or an asymmetry that the structure's symmetry forbids. Where it makes a site's atoms differ, the largest is given. An NQR line leaves out the hyperfine field of that order, which would split it.", "The remaining notes are on the crystal's structure and ground state.", "Nearly all the compounds of Cm from which the hull is built are copies of like elements' compounds, so a missing competing phase is likelier than usual.", "The gap in r²SCAN is typically 20 to 30% too narrow, by our tests.", "r²SCAN can choose the wrong magnetic order, or give one to a crystal that really has none."], "caution": "Some of these results are doubtful; see the notes after them.", "values": {"sites": {"Cm1": {"Vzz_1e21_V_per_m2": null}, "Cm2": {"Vzz_1e21_V_per_m2": null}, "Cm3": {"Vzz_1e21_V_per_m2": null}, "Si": {"Vzz_1e21_V_per_m2": -0.97, "asymmetry": 0.15}, "S1": {"Vzz_1e21_V_per_m2": -3.65, "asymmetry": 0.83, "isotope": "33S", "quadrupole_coupling_size_MHz": 6.12, "highest_NQR_line_MHz": 3.4}, "S2": {"Vzz_1e21_V_per_m2": 9.66, "asymmetry": 0.18, "isotope": "33S", "quadrupole_coupling_size_MHz": 16.2, "highest_NQR_line_MHz": 8.15}, "S3": {"Vzz_1e21_V_per_m2": -3.5, "asymmetry": 0.79, "isotope": "33S", "quadrupole_coupling_size_MHz": 5.87, "highest_NQR_line_MHz": 3.23}, "S4": {"Vzz_1e21_V_per_m2": 9.42, "asymmetry": 0.13, "isotope": "33S", "quadrupole_coupling_size_MHz": 15.8, "highest_NQR_line_MHz": 7.92}, "S5": {"Vzz_1e21_V_per_m2": 9.86, "asymmetry": 0.14, "isotope": "33S", "quadrupole_coupling_size_MHz": 16.6, "highest_NQR_line_MHz": 8.3}, "S6": {"Vzz_1e21_V_per_m2": 10.1, "asymmetry": 0.17, "isotope": "33S", "quadrupole_coupling_size_MHz": 16.9, "highest_NQR_line_MHz": 8.47}, "Cl": {"Vzz_1e21_V_per_m2": -7.02, "asymmetry": 0.36, "Vzz_axis": "at 80° to its shortest bond (to Cm)", "isotope": "35Cl", "quadrupole_coupling_size_MHz": 13.9, "highest_NQR_line_MHz": 7.08}}}, "structure": {"cell": {"a": 9.877, "b": 5.732, "c": 9.967, "beta": 118.35}, "sites": [["Cm", "2a", 0.138, 0, 0.3632], ["Cm", "2a", 0.2248, 0.998, 0.8751], ["Cm", "2a", 0.3537, 0.5024, 0.2345], ["Si", "2a", 0.338, 0.5852, 0.6709], ["S", "2a", 0.0924, 0.4739, 0.2613], ["S", "2a", 0.1146, 0.7285, 0.5954], ["S", "2a", 0.2558, 0.9703, 0.1629], ["S", "2a", 0.3335, 0.219, 0.6697], ["S", "2a", 0.4197, 0.7332, 0.5256], ["S", "2a", 0.4745, 0.7313, 0.8931], ["Cl", "2a", 0.1554, 0.4701, 0.912]], "relaxed_in": "r²SCAN", "starting_structure": "a guess, made by putting other elements into another crystal's structure, with its cell estimated from like compounds, by learned potentials and a fit to DFT's volumes"}, "ground_state": {"method": "r²SCAN", "program": "dft", "energy_above_hull_meV_per_atom": 19, "magnetic_order": "antiferromagnetic"}, "notes_on_the_results": {"notes": ["In 10²¹ V/m², Vzz comes out as +31.5 (asymmetry 0.40) at Cm1, +35.8 (asymmetry 0.54) at Cm2 and −27.1 (asymmetry 0.36) at Cm3. That isn't given as a value, since the f shell may be partly filled, and this calculation can't be relied on for which of its orbitals are filled.", "By Löwdin's projections, Cl's p orbital along the axis of Vzz holds 1.86 electrons, and the two across it 1.75 each on average. These counts move charge from anions to cations, so they compare only between sites with like neighbours, and to about 0.03 electron. In our tests an imbalance of under 0.2 electron followed the gradient poorly.", "Where the asymmetry is near 1, Vzz's sign and axis say little.", "The remaining notes are on the crystal's structure and ground state.", "The crystal lies 19 meV per atom above another structure of this formula, one built by analogy with a form of Nd₃SiS₆Cl, in space group Pnma."]}, "run_times": {"this_property": ["r²SCAN single point with electric field gradients (22 atoms, 96 k-points, spin-polarised): 2.3 min on 16 vCPUs (Intel Xeon).", "r²SCAN single point (22 atoms, 96 k-points, spin-polarised): 3.7 min on 16 vCPUs (Intel Xeon).", "Together these used 97 vCPU-minutes."]}}